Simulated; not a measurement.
{"film": "amorphous Ga–Zn oxide (Ga:Zn = 1:5)", "defect": "one added H", "series": "Added H atoms in amorphous Ga–Zn oxide (Ga:Zn = 1:5), from site to site", "method": "Plane-wave PAW DFT in our DFT code, at the one k-point (¼, ¼, ¼) and at the film's own fixed lattice. r²SCAN found the structures, with the middle of a smooth cutoff at 330 eV in the searches and then at 540 eV. HSE06, DD-PBE0 and HISS are single points at those structures, at 510 eV. DD-PBE0 has 1/ε∞ = 0.288 of exact exchange, by the film's calculated ε∞, and HISS is a double range-separated hybrid. An even number of electrons was relaxed without spin, and then tested for a lower magnetic state in r²SCAN, but in the hybrids only at saddles with a narrow gap. \"HSE06, relaxed\" is no single point, but has each structure converged again in HSE06. At each charge DFT relaxed starting structures about the site, and for a full shell that stayed there a learned potential proposed more. The lowest form at the site was taken, which needn't be the lowest in the cell. Where hops were searched, it then settled, step by step, into any lower minimum that it reaches with its electrons kept, either over less than 0.2 eV or, if that minimum is no hop away, by a way no higher than its lowest hop. Values are for the settled form unless they say otherwise. H was searched throughout one sphere, of radius 3.5 Å about an O, so its forms lie at different places. At +1 it's a hydroxyl. At −1 it was searched as H⁻ on metal, and separately as a hydroxyl beside two electrons that metals trap within 4.2 Å of the H, and a level takes the lower of those in each method unless it says otherwise. That second search mostly began by drawing two metals together as the O between them made way. It had no learned potential, hops or settling, so how fast its form arises is unknown, and charge 0 wasn't started from it. A formation energy has the Fermi level at the conduction edge, counts O from ½O₂ and H from ½H₂ at rest, and has Kumagai and Oba's correction for a charge's images. A level (q/q′) is the Fermi level at which those charges tie. Levels are counted from the same method's conduction edge in the perfect cell, with its atoms at rest, so a negative one is in the gap and a positive one in the band. That edge is at Γ, from a 2×2×2 mesh. Electrons that spread over more than a quarter of the atoms are the band's, and give no value. Atoms' shares and charges, lengths and harmonic wavenumbers are r²SCAN's. A free energy adds the ideal gas and three modes for each atom that comes or goes, and no other change in the film's vibrations or edges. To see whether the glass itself had relaxed, each full shell's form was undone, with any missing O put back in the best of up to 25 holes. A form one hop away wasn't, and may include such a gain. It's the end of one of the lowest few hops, and others may end lower. In, Ga and Zn count as bonded to O within 2.65, 2.35 and 2.5 Å, and to H within 2.45, 2.2 and 2.25. A bond to O is broken or made if it passes that by 0.15 Å on both sides. Coordinates are in Å from the O, the vacant site, the H or the middle of two H.", "film's_making": "The film is modelled by 7 cubic, periodic and stoichiometric cells of 150 atoms, with no surface and no hydrogen of their own. A learned potential cooled each from a melt, at 30 K/ps from 1,900 to 700 K, at no pressure. Most compositions were cooled more slowly, but those like this one then tend to crystallise. 1 more of this film's cells was dropped for beginning to crystallise. r²SCAN relaxed the cells to zero pressure, though a cube keeps a shear stress of about 1 GPa, and aged them: it put a vacancy (neutral, and +2) or a proton at each O, or a hydride beside each metal atom, relaxed, undid that and relaxed again, and kept any form that was over 0.04 eV lower with no O–O or metal–metal bond. A wider search can still find lower ones. A sputtered or ALD film isn't made so, and its structure may differ.", "known_errors": "At 34 sites r²SCAN's search was repeated with twice the effort and another seed. Of their 60 forms, 49 kept their energy within 0.05 eV. Seven came out lower, by up to 0.4 eV (about 30% of r²SCAN's gap), and four higher, by up to 0.75. Forms in five compositions were relaxed again in cells eight times as large, in r²SCAN at the lower cutoff and with no new search. Some bare vacancies then gave their electrons to the band, and fell by 0.4 to 1.5 eV (30% of r²SCAN's gap or more), so the small cell can hold forms that a film wouldn't. They were all three neutral ones whose filled level lay within 0.3 eV of the conduction edge, three of 13 from there to 0.7, and seven of nine at +1 within 0.6, but none of 13 deeper forms. With electrons kept at the defect, 39 levels moved by 0.05 eV (root mean square; 4% of that gap), and 81 formation energies by 0.06, but 20 others, in which more than five atoms move over 0.5 Å, by 0.18 (15%). At the same structures, 16 r²SCAN levels differed in VASP by 0.04 eV, and 40 formation energies by 0.07 (root mean squares; 3 and 5% of the gap). From each method's conduction edge, 29 levels lay on average 0.57 eV higher in r²SCAN than in the RPA with G₀W₀'s edge, and 0.40 higher in HSE06 (19 and 14% of G₀W₀'s gap). DD-PBE0's and HISS's differed from the RPA's by 2 and 5% of it (root mean squares), though their gaps are 17% wider. Those tests were made before the hydroxyl was searched at −1. With about twice the starts its energy stayed within 0.05 eV at 17 of 24 sites, fell at six, by up to 0.3 eV (about 25% of r²SCAN's gap), and rose at one, by 0.4. A site then also starts from the whole cell's other minima, which lowered about one in eight, by a median of 0.3 eV and up to 1.2. Others may be missed by as much. In cells eight times as large, 20 forms with two electrons trapped beside one H were relaxed again too. Five of the nine whose filled level lay over r²SCAN's conduction edge or within 0.3 eV of it gave them to the band, but none of 11 deeper ones. With their electrons kept, their levels moved by 0.05 eV (root mean square; 3% of r²SCAN's gap). With the hydroxyl, 13 r²SCAN levels differed in VASP by 0.02 eV (2% of the gap), and 11 lay on average 0.57 eV over the RPA's, HSE06's 0.36 over, DD-PBE0's 0.04 under and HISS's 0.06 over (19, 12, 1 and 2% of G₀W₀'s gap). The correction for images puts its whole charge at the H, which by a model of two point charges lowers its level by about 0.02 eV.", "lab_check": "We found no measured thermodynamic level or formation energy of this defect in an amorphous film, so those and their trends with composition are unchecked. r²SCAN and HSE06 make H a shallow donor in crystalline ZnO, In₂O₃ and β-Ga₂O₃, as H or muonium is observed to be, while DD-PBE0 and HISS put its (+1/−1) level 0.3 eV under β-Ga₂O₃'s conduction edge. In dense amorphous InGaZnO₄ each method makes the lowest H⁺ stabler than the lowest H⁻ up to the conduction edge, in all eight cells, and in HSE06 no neutral atom was stable at any of 58 sites, as measured carriers and muons imply. A hydroxyl beside two trapped electrons, which was searched after that check, is stabler than the cell's lowest H⁺ at the edge in one of them in DD-PBE0 and HISS, and in none in r²SCAN or HSE06. With no bar set, H⁻'s filled level there (at the 50 or so sites where it stood out from the valence band) was on average 27% shallower in HSE06 than a measured state that grows with H but may be OH's, and 3 to 6% deeper in HISS and DD-PBE0. Five of hydrogen's harmonic wavenumbers in crystalline ZnO and In₂O₃ were 5.3% from measured ones in r²SCAN (root mean square, with the stretches' anharmonicity taken out), which just misses our bar of 5%. HSE06's gap of amorphous InGaZnO₄ is 21% under measured ones, and DD-PBE0's and HISS's are 8 to 9% over.", "cell": {"atoms": "Ga12 Zn60 O78", "side_Å": 12.46, "film's_density_g/cm³": 5.27}, "site": "cell 4, site 141, an O that was chosen at random, apart from its cell's others", "cell's_gap_eV": {"r²SCAN": 1.33, "HSE06": 2.53, "DD-PBE0": 3.6, "HISS": 3.41, "HSE06, relaxed": 2.57}, "calculated_static_permittivity_in_the_correction": 11.1, "charges": [{"charge": "+1", "starting_structures": "52, of which 9 went to another place or bonding", "hydrogen_is": "a hydroxyl", "hydrogen": [{"nearest_O_Å": 0.994, "next_O_Å": 1.67, "between_those_O_Å": 2.65, "nearest_O's_metals": "Zn at 1.94 Å (4 O), Zn at 2.01 Å (4 O), Zn at 2.10 Å (4 O)", "Bader_charge_e": 0.63}], "from_the_chosen_site_Å": 2.0, "film's_change": {"furthest_move": "Zn by 1.19 Å", "move_over_0.5_Å": "1 Zn and 2 O", "bonds_broken": "1 Zn–O", "bonds_made": "1 Zn–O"}, "atoms_within_3.5_Å_xyz": "H 0.00 0.00 0.00; O -0.25 -0.59 -0.76; O 0.45 1.18 1.08; Zn 1.19 -0.30 -2.14; Ga -0.59 2.45 0.24; Zn -0.76 -2.41 -0.30; Zn -0.52 -0.13 2.54; Zn -1.60 0.25 -2.12; O -1.74 1.84 -1.02; O -2.08 0.60 1.82; O 0.91 -3.05 0.79; O 2.55 -1.50 -1.59; Zn 1.80 1.82 2.26", "H's_wavenumbers_cm⁻¹": [3119, 1143, 936], "formation_energy_eV": {"r²SCAN": -0.86, "HSE06": -0.6, "DD-PBE0": -0.15, "HISS": -0.25, "HSE06, relaxed": -0.56}, "of_which_the_images'_correction_in_r²SCAN_eV": 0.13}, {"charge": "0", "searched_without": "any start from the hydroxyl beside trapped electrons, which with one electron may be a form too, and the lowest", "starting_structures": "2, of which 1 gave electrons to the conduction band", "hydrogen_is": "H on metal", "hydrogen": [{"nearest_O_Å": 2.453, "its_metals": "Zn at 1.59 Å (3 O), Zn at 1.72 Å (3 O)", "Bader_charge_e": -0.3}], "from_the_chosen_site_Å": 3.44, "film's_change": {"furthest_move": "O by 1.11 Å", "move_over_0.5_Å": "1 O and 1 Zn", "bonds_broken": "3 Zn–O", "bonds_made": "2 Zn–O"}, "formation_energy_eV": {"r²SCAN": 1.81, "HSE06": 2.46, "DD-PBE0": 2.57, "HISS": 2.78}}, {"charge": "−1", "searched_as": "H⁻ on metal", "starting_structures": "45, of which 2 went to another place or bonding and 1 gave electrons to the conduction band", "hydrogen_is": "H on metal", "hydrogen": [{"nearest_O_Å": 2.541, "its_metals": "Zn at 1.57 Å (3 O), Zn at 1.67 Å (3 O)", "Bader_charge_e": -0.41}], "from_the_chosen_site_Å": 3.28, "film's_change": {"furthest_move": "O by 1.10 Å", "move_over_0.5_Å": "4 O and 1 Zn", "bonds_broken": "3 Zn–O", "bonds_made": "1 Ga–O and 2 Zn–O"}, "atoms_within_3.5_Å_xyz": "H 0.00 0.00 0.00; Zn -0.08 1.07 -1.15; Zn 0.95 -1.36 0.14; O -0.27 -1.99 1.56; O 1.83 1.44 1.32; Zn -1.79 -2.11 0.44; O -1.81 1.97 -0.99; O 1.34 -1.92 -1.65; O -0.99 0.76 2.63; O -0.01 0.50 -3.03; O -1.77 -2.00 -1.52; Zn -0.36 -1.37 -2.75; O 0.97 2.67 -1.31; Zn 0.33 2.18 2.28; Ga -0.45 -0.96 3.07; O 2.71 -1.44 1.11; Ga 2.37 -0.04 2.29; O -3.26 -0.63 0.29; Ga -3.24 1.12 -0.28", "H's_wavenumbers_cm⁻¹": [1892, 961, 437], "highest_filled_Kohn–Sham_level_with_over_8%_on_H,_where_near_or_over_the_valence_edge_eV": {"HSE06": -2.24, "DD-PBE0": -3.3, "HISS": -3.08, "HSE06, relaxed": -2.24}, "formation_energy_eV": {"r²SCAN": 0.65, "HSE06": 0.48, "DD-PBE0": 0.02, "HISS": 0.13, "HSE06, relaxed": 0.48}, "of_which_the_images'_correction_in_r²SCAN_eV": 0.1, "to_add_for_a_free_energy_eV": {"for its H, against 0.05 bar of H₂": {"100 °C": 0.32}}}, {"charge": "−1", "searched_as": "a hydroxyl beside two trapped electrons", "starting_structures": "91, of which 17 gave electrons to the conduction band, 2 trapped their charge elsewhere in the film and 12 went to another place or bonding", "hydrogen_is": "a hydroxyl", "hydrogen": [{"nearest_O_Å": 0.974, "next_O_Å": 2.1, "between_those_O_Å": 2.68, "nearest_O's_metals": "Zn at 2.16 Å (4 O), Zn at 2.19 Å (4 O), Zn at 2.19 Å (4 O)", "Bader_charge_e": 0.59}], "trapped_electrons": {"of_the_highest_filled_level": "Zn with 2 O has 28% (and gains 0.74 e), Zn with 3 O has 17% (and gains 0.35 e)", "closest_of_those_metals": "Zn–Zn at 2.51 Å, against 4.24 in the perfect film"}, "from_the_chosen_site_Å": 2.11, "film's_change": {"furthest_move": "O by 1.83 Å", "move_over_0.5_Å": "1 O and 5 Zn", "bonds_broken": "4 Zn–O", "bonds_made": "2 Zn–O"}, "atoms_within_3.5_Å_xyz": "H 0.00 0.00 0.00; O 0.77 0.15 0.57; O -1.86 0.54 0.80; Zn -0.63 0.31 2.24; Zn 1.62 1.86 -0.50; O -0.85 0.30 -2.49; Zn 2.33 -1.34 0.68; Zn -1.41 -1.52 -2.22; O 2.73 -1.08 -1.28; O -0.04 -2.76 -1.66; Zn -3.21 -0.87 0.58; Zn 2.06 1.18 2.46; Ga -2.98 1.74 -0.02; O 1.81 1.69 -2.47", "H's_wavenumbers_cm⁻¹": [3609, 844, 707], "trapped_electrons'_Kohn–Sham_level_eV": {"r²SCAN": -0.46, "HSE06": -1.09, "DD-PBE0": -2.01, "HISS": -1.53, "HSE06, relaxed": -1.11}, "formation_energy_eV": {"r²SCAN": 0.51, "HSE06": 0.26, "DD-PBE0": -0.14, "HISS": 0.16, "HSE06, relaxed": 0.25}, "of_which_the_images'_correction_in_r²SCAN_eV": 0.1, "relaxed_at_+1,_in_r²SCAN_at_the_lower_cutoff": {"over_the_form_given_at_+1_eV": 0.06, "film's_furthest_atom_from_its_first_place_Å": 0.64}}], "level_(+1/−1)_from_the_conduction_edge_eV": {"r²SCAN": 0.68, "HSE06": 0.43, "DD-PBE0": 0.01, "HISS": 0.19, "HSE06, relaxed": 0.4}, "that_level_with_each_form_at_−1_eV": {"searched as H⁻ on metal": {"r²SCAN": 0.75, "HSE06": 0.54, "DD-PBE0": 0.09, "HISS": 0.19, "HSE06, relaxed": 0.52}, "searched as a hydroxyl beside two trapped electrons": {"r²SCAN": 0.68, "HSE06": 0.43, "DD-PBE0": 0.01, "HISS": 0.2, "HSE06, relaxed": 0.4}}, "stable_charge_at_the_conduction_edge,_before_any_hop": {"r²SCAN": "+1", "HSE06": "+1", "DD-PBE0": "+1", "HISS": "+1", "HSE06, relaxed": "+1"}, "those_methods_agree_on_it": true, "notes": ["At charge 0, the program warns of unconfirmed_state in r²SCAN, HSE06, DD-PBE0, HISS and relaxed HSE06.", "At charge 0, relaxing in HSE06 led to another structure, with a move of 2.0 Å, so that has no value.", "In the first form at −1, the film doesn't go back once the defect is undone, but in r²SCAN stays 0.38 eV over where it began.", "In the second form at −1, a start whose charge was trapped further off, and so doesn't count as this defect's, lay 0.1 eV lower in the search.", "In the second form at −1, the film doesn't go back once the defect is undone, but in r²SCAN stays 0.73 eV over where it began."], "note_on_the_runs": "A run of rough relaxations has up to four, with the time of all and the steps of the longest.", "run_times": ["rough r²SCAN relaxations of a search, in our DFT code, 55 runs (150 to 151 atoms): 83 to 1,485 s each on 4 vCPUs (AMD EPYC, Intel Xeon).", "relaxations with a learned potential, and not DFT, 2 runs (151 atoms): 5 s each on one shared H100.", "r²SCAN relaxation and single point, in our DFT code, 6 runs (150 to 151 atoms): 137 to 1,437 s each on 8 vCPUs (AMD EPYC, Intel Xeon).", "single points in HSE06, DD-PBE0, HISS, with the search for lower states, in our DFT code, 4 runs (151 atoms): 37 to 189 s each on one H100.", "HSE06 relaxation and single point, in our DFT code, 4 runs (151 atoms): 24 to 90 s each on one H100.", "r²SCAN force constants by finite differences, in our DFT code, 3 runs (151 atoms): 190 to 1,001 s each on 8 vCPUs (AMD EPYC, Intel Xeon).", "the molecule H₂ in each method, in our DFT code (2 atoms): 46 s on one H200.", "rough r²SCAN relaxations of a search, in our DFT code (150 atoms): 7 s on one H200.", "r²SCAN relaxation and single point, in our DFT code (150 atoms): 11 s on one H200.", "single points in HSE06, DD-PBE0, HISS, with the search for lower states, in our DFT code (150 atoms): 37 s on one H200.", "HSE06 relaxation and single point, in our DFT code (150 atoms): 18 s on one H200.", "single points in r²SCAN, HSE06, DD-PBE0, HISS, with the search for lower states, in our DFT code (150 atoms): 104 s on one H200.", "single points in HSE06, with the search for lower states, in our DFT code (150 atoms): 29 s on one H200."]}